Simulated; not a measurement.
{"formula": "Fe3Sn2", "space_group": "R-3m", "property": "electric field gradients and quadrupole couplings", "method": {"name": "r²SCAN", "program": "dft", "known_error": "In our tests on 74 crystals, none a known magnet or with a U, 83 quadrupole couplings lay typically 10% from the measured ones, but small ones can be far off, and in four salts with nearly degenerate d orbitals Fe's Mössbauer splittings were mostly 1.6 to 3 times too large."}, "notes": ["The gradients are for atoms at rest. Vzz is the tensor's principal value of largest size. A site's number counts its element's sites in the structure's order.", "Spin–orbit coupling is left out, which can move the gradients at and beside Sn. In our tests it moved some heavy elements' by next to nothing, and Bi's in Bi₂Se₃ by over half.", "The gradients are those of the magnetic state, whose order, uneven filling of the orbitals or slight distortion can give a site a gradient or an asymmetry that the structure's symmetry forbids. Where it makes a site's atoms differ, the largest is given.", "The remaining notes are on the crystal's structure and ground state.", "r²SCAN puts the magnetic metals Cr, Fe and Co too low in energy beside many of their compounds, so one that has been made can seem unstable, most of all where that element is among its competing phases. r²SCAN puts grey tin, the reference for Sn, about 0.1 eV per atom too far below white tin, the metal (against the real difference in Mehl et al., arXiv:2010.07168). So a metal's formation energy can be about 0.1 eV too high for each Sn atom, as our fit to measured intermetallics also finds, with a wide scatter. That changes its energy above the hull only where elemental Sn is a competing phase.", "r²SCAN can give a metal moments that are too large, or that the real one lacks, and can choose the wrong order."], "caution": "Some of these results are doubtful; see the notes after them.", "structure": {"cell": {"a": 5.326, "c": 20.006}, "sites": [["Fe", "18h", 0.1598, 0.8402, 0.4469], ["Sn", "6c", 0, 0, 0.1043], ["Sn", "6c", 0, 0, 0.3303]], "relaxed_in": "r²SCAN", "starting_structure": "a calculated one from the Materials Project"}, "values": {"sites": {"Fe": {"Vzz_1e21_V_per_m2": -3.39, "asymmetry": 0.36, "Vzz_axis": "at 34° to its shortest bond (to Fe)"}, "Sn1": {"Vzz_1e21_V_per_m2": 18.0, "asymmetry": 0.0}, "Sn2": {"Vzz_1e21_V_per_m2": -20.3, "asymmetry": 0.0}}}, "ground_state": {"method": "r²SCAN", "program": "dft", "energy_above_hull_meV_per_atom": 70, "magnetic_order": "ferromagnetic"}, "notes_on_the_results": {"notes": ["By Löwdin's projections, Fe's d orbitals hold 6.81 electrons, and dxy + dx²−y² − (dxz + dyz)/2 − dz² is −0.03, with z along the axis of Vzz. These counts move charge from anions to cations, so they compare only between sites with like neighbours, and to about 0.03 electron. A positive imbalance makes Vzz more positive, but uneven p orbitals, which aren't counted, often outweigh it.", "At Sn1 and Sn2, a coarser mesh of k-points may change the gradient by up to a quarter, or by 0.04 × 10²¹ V/m² where it is small.", "The remaining notes are on the crystal's structure and ground state.", "Learned potentials relaxed some other structures of this formula and put them higher, and DFT didn't calculate them, so one may still be lower."]}, "run_times": {"this_property": ["r²SCAN single point with electric field gradients, 2 runs (10 atoms, spin-polarised): 32 s (1,372 k-points) and 60 s (2,560 k-points) on 16 vCPUs (AMD EPYC).", "r²SCAN single point (10 atoms, 784 k-points, spin-polarised): 26 s on 16 vCPUs (AMD EPYC).", "Together these used 31 vCPU-minutes."]}}